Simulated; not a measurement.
{"formula": "Nb3Ga2", "space_group": "P4/mbm", "property": "Bader charges", "method": {"name": "r²SCAN, with Bader's analysis of the density", "program": "our DFT code", "known_error": "In our tests on over 100 crystals, our DFT code's and VASP's mean charges of an element differed by 0.01 e in the median, and by about 0.3 e at most, in perchlorates, where our DFT code's match a calculation with all the electrons."}, "notes": ["Sites are numbered by element in the order of the structure's list, and are given only where an element's atoms differ by 0.05 e or more.", "A Bader charge is not an oxidation state: in a salt it's usually smaller, and in an alloy it also counts how the atoms share the space.", "Our own script averages the atoms' charges, and gives any maximum of the density on a bond between two like atoms of a non-metal or metalloid to those atoms.", "Electrons between the atoms, as in an electride, count as an atom's unless the density has a maximum there."], "structure": {"cell": {"a": 6.908, "c": 3.507}, "sites": [["Nb", "2a", 0, 0, 0], ["Nb", "4h", 0.1755, 0.6755, 0.5], ["Ga", "4g", 0.3746, 0.8746, 0]], "relaxed_in": "r²SCAN", "starting_structure": "a measured one from the Crystallography Open Database"}, "values": {"mean_charges_e": {"Nb": 0.67, "Ga": -1.0}, "charges_of_unlike_sites_e": {"Nb1": 0.53, "Nb2": 0.74}, "mean_basin_volumes_Å3": {"Nb": 16.7, "Ga": 16.8}}, "ground_state": {"method": "r²SCAN", "program": "our DFT code", "energy_above_hull_meV_per_atom": 0, "magnetic_order": "none"}, "run_times": {"this_property": ["Our DFT code, r²SCAN single point with Bader charges (10 atoms, 504 k-points): 19 s on 4 vCPUs (AMD EPYC)."]}}